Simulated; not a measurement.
{"formula": "BaCaPdAg", "space_group": "R3m", "property": "optical response and colour of a metal", "method": {"name": "r²SCAN", "program": "dft", "known_error": "In our tests on 21 metals, its reflectance near 633 nm missed the measured one by 4 percentage points in the median, but by 19 to 28 in copper, TiN and AuAl₂, and in an earlier test by 38 in VN."}, "notes": ["The spectrum is that of independent particles, without local fields or spin–orbit coupling. The free electrons' damping isn't calculated, but taken as 0.1 eV. The transitions between bands are smeared by 0.1 eV, and their lifetimes, which would smooth peaks and dips, are left out.", "A reflectance is a flat surface's at normal incidence, and the colour is that of its mirror reflection in daylight. They and ε are means over polarisations. The film is free-standing and has that mean ε, and the sunlight is AM1.5G. The sphere is far smaller than the wavelength, and a value for a range is a mean over photon energy. The dip is the lowest clear local minimum from 390 to 750 nm, and its place is only rough.", "r²SCAN puts the filled d bands of Ag too high, so any transitions from them begin too low, in a true metal by some tenths of an eV.", "The lowest plasmon is taken as the first energy at which ε₁ rises through zero with an ε₂ under 2, or under 5 if that zero is sharp. The strongest peak of energy loss can lie far higher."], "structure": {"cell": {"a": 5.009, "c": 16.578}, "sites": [["Ba", "3a", 0, 0, 0], ["Ca", "3a", 0, 0, 0.492], ["Pd", "3a", 0, 0, 0.8007], ["Ag", "3a", 0, 0, 0.2093]], "relaxed_in": "r²SCAN", "starting_structure": "a calculated one from the Alexandria database"}, "values": {"unscreened_plasma_energy_of_free_electrons_eV": 3.46, "least_unscreened_plasma_energy_over_polarisations_eV": 3.21, "polarisation_of_plasmon_and_onset": "across c", "lowest_plasmon_eV": 7.91, "interband_onset_eV": null, "reflectance_percent": {"450 nm": 48, "550 nm": 47, "633 nm": 60, "650 nm": 61}, "permittivity_at_633_nm": {"ε1": -5.0, "ε2": 9.5}, "dip_in_reflectance": {"wavelength_nm": 510, "reflectance_percent": 43}, "interband_ε2": {"0.5 eV": 30, "0.75 eV": 24, "1 eV": 25, "1.25 eV": 25, "1.5 eV": 18, "2 eV": 8.8, "3 eV": 5.7, "5 eV": 2.9}, "plasmonic_quality_−ε1/ε2_at_633_nm": 0.53, "colour_CIELAB": {"L*": 76, "a*": 10, "b*": 4, "C*": 10}, "sunlight_absorbed_by_an_opaque_piece_percent": 45, "daylight_through_a_10_nm_film_percent": 44, "width_of_hyperbolic_range_eV": 0.0, "absorption_of_a_small_sphere_in_water_um2_per_um3": {"400 to 700 nm": 33, "700 to 1350 nm": 6.6}, "mean_interband_ε2_from_800_to_2500_nm": 24}, "ground_state": {"method": "r²SCAN", "program": "dft", "energy_above_hull_meV_per_atom": 79, "magnetic_order": "none"}, "notes_on_the_results": {"notes": ["The free electrons' plasma energy is 3.46 eV (3.6 across c and 3.2 along c). The plasmon is given for light polarised across c, where the crystal conducts best. That polarisation's ε₁ first rises through zero at 4.75 eV, but with an ε₂ of 3.1 that is too damped to count as a plasmon. With such a loss a zero counts only if its width is under a fifth of its energy, and this one's width is 3.43 eV. The lowest zero that is sharp, or has little loss, is the plasmon at 7.91 eV. By axis, the lowest plasmons are: 7.91 eV (a zero at 4.75 eV is too damped) across c and 7.71 eV (a zero at 0.70 eV is too damped) along c.", "Up to 8 eV, the mean ε₂ of the transitions between bands has local peaks of 31 at 0.6 eV and 3.8 at 6.2 eV. For light polarised across c, the ε₂ of the transitions between bands is already over 1 at 0.3 eV, the lowest energy that is looked at, so no onset is given. A clear window, in which it stays under 1 just above the plasmon, is looked for only where the plasmon lies under 5 eV.", "At 633 nm, by axis, ε is −8.4 + 7.4i across c and 1.7 + 14i along c. Depending on the polarisation, it reflects 67% across c and 45% along c, a contrast of 22 points.", "Between 0.5 and 5 eV, a small sphere of it in water absorbs with its most prominent peak at 4.04 eV, where its cross-section for each volume is 84 μm² per μm³ and ε is −1.4 + 3.1i for the polarisation that absorbs most. The sphere's plasmon needs ε₁ near −3.5 and a small ε₂.", "From 1.43 eV to 2.23 eV, ε₁ is negative for one polarisation and positive for another, and that is the widest of several such stretches. But to count as hyperbolic it has to be larger in size than ε₂ in both, and no such range is 0.05 eV wide. Within that stretch it comes nearest at 1.64 eV, where ε is −12 + 15i across c and 3.8 + 14i along c."]}, "run_times": {"this_property": ["r²SCAN single point with independent-particle optics (4 atoms, 675 k-points, 78 bands, k·p interpolation between the k-points): 67 s on 4 vCPUs (AMD EPYC)."]}}